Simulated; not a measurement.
{"formula": "Ba8Sb4H2O", "space_group": "I4/mmm", "property": "spin–orbit splittings at the band edges", "method": {"name": "r²SCAN with spin–orbit coupling", "program": "dft", "known_error": "In our tests on 11 semiconductors with no atom heavier than tellurium, r²SCAN's split-off energies were typically 5% under the measured ones (in Carrier and Wei, arXiv:cond-mat/0403409), while its gaps are usually too narrow, and its spin splittings have had only one test against measurement (Sakano et al., arXiv:1205.3005)."}, "notes": ["The bands, and so the gap, were made self-consistent with spin–orbit coupling, with no atom moved.", "The crystal has an inversion, which with time reversal keeps every level twofold, so no band's spins are split.", "Coordinates of k are in the reciprocal axes of the conventional cell.", "The remaining notes are on the crystal's structure and ground state.", "Without spin–orbit coupling, a narrow gap in r²SCAN+rVV10 of a compound of Sb, Te, Hg or Tl can be too wide as well as too narrow.", "With spin–orbit coupling a gap in r²SCAN+rVV10 is usually too narrow, so it needn't be nearer the real one than the gap without."], "structure": {"cell": {"a": 5.182, "c": 37.761}, "sites": [["Ba", "4c", 0, 0.5, 0], ["Ba", "4d", 0, 0.5, 0.25], ["Ba", "4e", 0, 0, 0.0846], ["Ba", "4e", 0, 0, 0.3407], ["Sb", "4e", 0, 0, 0.1798], ["Sb", "4e", 0, 0, 0.433], ["O", "2a", 0, 0, 0], ["H", "4e", 0, 0, 0.2711]], "relaxed_in": "r²SCAN+rVV10", "starting_structure": "a calculated one from the Materials Project"}, "values": {"r²SCAN_gap_without_the_coupling_eV": 0.93, "r²SCAN_gap_with_the_coupling_eV": 0.75, "valence_top_at": "zone-boundary point k = (0, 0, 1)", "conduction_bottom_at": "zone-boundary point k = (0, 0, 1)", "valence_spin_splitting_meV": 0, "valence_spin_splitting_coefficient_α_eV_Å": 0, "conduction_spin_splitting_meV": 0, "conduction_spin_splitting_coefficient_α_eV_Å": 0}, "ground_state": {"method": "r²SCAN+rVV10", "program": "dft", "energy_above_hull_meV_per_atom": 6, "magnetic_order": "none"}, "notes_on_the_results": {"notes": ["Without the coupling, neither edge is a threefold level that lies clear of the other bands, so no split-off energy is given."]}, "run_times": {"this_property": ["r²SCAN single point, 2 runs (15 atoms): 12 s (25 k-points) and 18 s (81 k-points) on 4 vCPUs (AMD EPYC).", "r²SCAN single point with band energies (15 atoms, 25 k-points, bands at 29 k-points): 9 s on 16 vCPUs (AMD EPYC).", "r²SCAN single point with band energies, 3 runs (15 atoms, 25 k-points): from 11 s (bands at 4 k-points) to 14 s (bands at 6 k-points) on 4 vCPUs (AMD EPYC), summing to 37 s.", "r²SCAN+SOC single point with band energies (15 atoms, 25 k-points, with a search for the band edges over many further k-points): 26 s on 16 vCPUs (AMD EPYC).", "Together these used 14 vCPU-minutes."]}}